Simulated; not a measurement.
{"formula": "YMn3(BO3)4", "space_group": "R3", "property": "piezoelectric response", "method": {"name": "r²SCAN+U (U = 1.7 eV on Mn), from the Berry phases and stresses of strained cells, the Born charges and the vibrations at Γ, at 0 K, with those charges from Berry phases, and with the electronic permittivity in HSE06, in its magnetic order", "program": "dft", "known_error": "In our tests of r²SCAN on three crystals like wurtzite, d₃₃ was 2 to 20% from the measured one, and a soft crystal's coefficients, or those whose electrons' and atoms' parts largely cancel, can be much further off; none of those tests was on a magnet."}, "notes": ["Perturbation theory here doesn't take r²SCAN with spin, so the electronic permittivity, on which k² and g rest in part, is HSE06's. In our tests HSE06's electronic permittivity was 5% below the measured one in MnO, and 7 to 25% below PBEsol+U's in four oxides.", "The coefficients are the independent ones of one domain, in Voigt's notation, with x along a and y in the plane of a and b. e is for a held strain, and d for a free crystal. Both change sign in the inverted crystal.", "The remaining notes are on the crystal's structure and ground state.", "In our tests on oxides, the gap in r²SCAN with a U missed measured ones by 0.5 eV on average, and was about as often too wide as too narrow.", "r²SCAN+U can choose the wrong magnetic order, or give one to a crystal that really has none.", "With a U, an order of the d orbitals can distort a crystal far more than it really does."], "caution": "Some of these results are doubtful; see the notes after them.", "structure": {"cell": {"a": 9.433, "c": 7.718}, "sites": [["Y", "3a", 0, 0, 0], ["Mn", "9b", 0.0015, 0.552, 0.0212], ["B", "3a", 0, 0, 0.521], ["B", "9b", 0.1184, 0.337, 0.8593], ["O", "9b", 0.0177, 0.1956, 0.1882], ["O", "9b", 0.0223, 0.602, 0.5684], ["O", "9b", 0.1402, 0.4508, 0.4869], ["O", "9b", 0.1465, 0.1452, 0.5224]], "relaxed_in": "r²SCAN+U (U = 1.7 eV on Mn)", "starting_structure": "a guess, made by putting other elements into a known structure and scaling its cell"}, "values": {"largest_longitudinal_e_C_per_m2": 0.54, "largest_longitudinal_d_pC_per_N": 4.0, "largest_shear_d_pC_per_N": 8.1, "size_of_hydrostatic_d_pC_per_N": 1.3, "largest_longitudinal_g_mV_m_per_N": 41.1, "largest_thickness_coupling_k2_percent": 1.0, "largest_shear_thickness_coupling_k2_percent": 4.1, "largest_clamped_film_e31f_C_per_m2": 0.85, "largest_harvesting_figure_GPa": 7.6, "e_C_per_m2": {"e11": 0.53, "e14": 0.0, "e15": -0.11, "e22": 0.13, "e31": 0.23, "e33": 0.21}, "d_pC_per_N": {"d11": 3.7, "d14": -0.6, "d15": -2.6, "d22": 0.8, "d31": 0.3, "d33": 0.7}, "elastic_constants_GPa": {"C11": 298, "C12": 154, "C13": 111, "C33": 194, "C44": 48.7, "C14": 3.6, "C15": 2.8}}, "ground_state": {"method": "r²SCAN+U", "program": "dft", "energy_above_hull_meV_per_atom": 28, "magnetic_order": "ferromagnetic"}, "notes_on_the_results": {"notes": ["The longitudinal e is largest in size along (x, y, z) = (0.57, 0.82, 0.00), at −0.54 C/m². Of that, +0.25 comes from the electrons with the atoms held, and −0.79 from the atoms' shifts.", "A plate's most nearly longitudinal thickness vibration has a coupling k² of up to 1.0%, with the plate's normal along (x, y, z) = (0.57, 0.82, −0.04). Along it, the static permittivity with the cell held is 10.6, and the stiffness against stretching is 298 GPa. A shear thickness vibration's k² is up to 4.1%, with the normal along (x, y, z) = (0.10, 1.00, 0.00). Its motion is along (x, y, z) = (0.99, −0.10, −0.04), with an e of 0.54 C/m² in size and a stiffness at zero field of 72.3 GPa. The static permittivity along that normal is 10.6.", "In a film that its substrate holds in the plane, the transverse coefficient e₃₁,f, which is the charge on its faces for a stretch in the plane, is up to 0.85 C/m² in size, with the film's normal along (x, y, z) = (0.56, 0.81, 0.16). With that normal, e₃₁,f is +0.85 C/m² for a stretch along (x, y, z) = (0.82, −0.57, 0.00), against +0.26 for one across that. Of the +0.85, −0.37 comes from the electrons with the atoms held, and +1.22 from the atoms' shifts. The harvesting figure e₃₁,f²/ε is up to 7.6 GPa, with the normal along (x, y, z) = (0.56, 0.81, 0.19), where the film's relative permittivity is 10.7.", "In size, the largest longitudinal d is 4.0 pC/N, along (x, y, z) = (0.55, 0.81, 0.18). The largest voltage coefficient g of a plate with electrodes on its faces, which is d over the free crystal's permittivity, both along its normal, is 41.1 mV m/N, along (x, y, z) = (0.55, 0.81, 0.20). The largest shear coefficient of any cut is 8.1 pC/N in size, with the field along (x, y, z) = (0.07, 1.00, 0.00), and the shear in a plane that contains the field. The hydrostatic coefficient, which is the polarisation that an equal pressure on all sides gives, is 1.3 pC/N in size. For a field along the polar axis, in whichever sense gives the larger result, the least of the three principal strain coefficients is 0.3 pC/N. That is no further from zero than its error of 0.8 pC/N, so its sign isn't settled.", "For comparison, the crystal was relaxed again and calculated wholly in PBEsol, with a U of 3.9 eV on Mn. Its volume there is the same. Its gap on the k-mesh is then 0.81 eV. That gives a largest longitudinal e of 0.50 C/m² and d of 3.9 pC/N. That relaxation, and any run in PBEsol with phonons or Berry phases, count in this record's times, but not in its values.", "The remaining notes are on the crystal's structure and ground state.", "The crystal's relaxation began in space group R32 with 20 atoms in the primitive cell, and didn't keep that symmetry."]}, "run_times": {"this_property": ["r²SCAN+U finite-difference Γ-point phonons with their ground state (20 atoms, 5×5×5 k-mesh, spin-polarised): 20 min on 16 vCPUs (Intel Xeon).", "r²SCAN+U single point with Berry-phase polarisation, 46 runs (20 atoms, 6×6×6 k-mesh, spin-polarised): 22 to 84 s each on 16 vCPUs, summing to 32 min.", "HSE06 single point (20 atoms, 54 k-points, spin-polarised): 2.2 min on 16 vCPUs (AMD EPYC).", "HSE06 DFPT permittivity and Born charges with their ground state (20 atoms, 54 k-points, further k-points of its own for the field's response, spin-polarised): 11 min on 32 vCPUs (Intel Xeon).", "PBEsol+U single point, 4 runs (20 atoms, spin-polarised): from 7 s (3×3×3 k-mesh, light settings) to 16 s (54 k-points) on 4 vCPUs, summing to 48 s.", "PBEsol+U single point (20 atoms, 6×6×6 k-mesh, spin-polarised): 16 s on 16 vCPUs (AMD EPYC).", "PBEsol+U search for the lowest filling of the orbitals, 2 runs (20 atoms, 3×3×3 k-mesh, spin-polarised, light settings): 7 to 9 s each on 4 vCPUs.", "PBEsol+U relaxation (20 atoms, 100 k-points, spin-polarised, 6 steps): 18 s on 16 vCPUs (AMD EPYC).", "PBEsol+U single point with band energies, 3 runs (20 atoms, 6×6×6 k-mesh, spin-polarised): from 18 s (bands at 30 k-points) to 34 s (bands at 137 k-points) on 16 vCPUs (AMD EPYC), summing to 72 s.", "PBEsol+U DFPT Γ-point phonons, permittivity and Born charges with their ground state (20 atoms, 5×5×5 k-mesh, further k-points of its own for the field's response, spin-polarised): 91 s on 16 vCPUs (AMD EPYC).", "PBEsol+U single point with Berry-phase polarisation, 5 runs (20 atoms, 6×6×6 k-mesh, spin-polarised): 14 to 51 s each on 16 vCPUs, summing to 2.7 min.", "Together these used 22 vCPU-hours."]}}